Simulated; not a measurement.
{"formula": "GaP", "space_group": "F-43m", "property": "a dopant's or impurity's charge states, levels and formation energy", "of": {"defect": "Fe on Ga's site"}, "series": ["Guests on Ga's site in GaP (F-43m)", "Fe on Ga's site in different crystals"], "results": {"r²SCAN": {"method": {"name": "r²SCAN supercell at one k-point, searched from several starting structures in PBEsol, corrected for its size, and set against HSE06's band edges, with the energies of the states that are stable or nearly so from a larger supercell of 128 atoms", "program": "VASP 6.6.1 for the supercells and the alignment of the band edges, and our DFT code for the host's permittivities, gap in HSE06 and competing phases, with our own scripts for the search, the relaxations and the size correction", "known_error": "As it's run here, against 45 measured levels of 3d metals on a site (19 in Si or Ge), this method was 0.21 eV off on average, or 17% of the gap (101% at worst), and mostly too high, where guessing mid-gap is 24% off. Any that it didn't find in the gap (8) count as at its edge. That missed our pass mark, since it often mistook the change from one guest to another. As it's run here, 30 levels of 3d metals were 0.19 eV from measured ones on average, or 22% of their mean depth, and mostly too high. Any that it didn't find in the gap (1) count as at its edge. The tests of the method as it's run here weren't blind: the calculation, and our rules for which values count, were refined after results on those cases had been seen, though nothing was fitted to them. With earlier builds and no larger supercell, a blind test passed our mark on 28 levels of Ti to Cu, nearly all in tetrahedral semiconductors, whose depths were 0.18 eV from measured ones on average (21% of the mean depth), though both in gaps of over 3.5 eV were 0.8 eV too high. Formation energies were checked only for 8 interstitial 3d metals in Si, and were 0.43 eV (16%) from measured ones on average, and mostly too low.", "formation_energies": "They are VASP's, all lowered by 0.03 eV, which is our DFT code's difference from it on single points at a charge of −1, each with its own elements. That is because VASP's PAW files here are lighter."}, "values": {"host_band_gap_in_HSE06_eV": 2.26, "stable_charges": [0, -1, -2], "transition_levels": [{"charges": "0/-1", "above_valence_band_eV": 0.95, "below_conduction_band_eV": 1.31}, {"charges": "-1/-2", "above_valence_band_eV": 1.87, "below_conduction_band_eV": 0.39}], "formation_energy_with_fermi_level_at_valence_band_top_eV": {"+1": 1.5, "0": 1.45, "-1": 2.39, "-2": 4.26, "-3": 7.22}, "formation_energy_with_fermi_level_in_mid_gap_eV": 1.26, "growth_for_these_energies": {"favours_the_defect": "most", "chemical_potentials_from_elements_at_0_K_eV": {"Fe": -0.09, "Ga": -0.25}, "in_equilibrium_with": ["solid FeP from the Materials Project"]}, "unpaired_electrons": {"0": 5, "-1": 4, "-2": 3}}, "bader_charges": {"method": "Bader's partition of r²SCAN's density in our DFT code, on VASP's structures and spins, in units of e. They are usually much smaller than formal charges.", "by_the_cell's_charge": {"0": {"guest": 0.94, "atom_that_it_replaces": 0.92, "nearest_neighbours": [{"element": "P", "count": 4, "mean_charge": -0.93, "in_the_perfect_crystal": -0.92}]}, "−1": {"guest": 0.79, "atom_that_it_replaces": 0.92, "nearest_neighbours": [{"element": "P", "count": 4, "mean_charge": -0.95, "in_the_perfect_crystal": -0.92}]}, "−2": {"guest": 0.55, "atom_that_it_replaces": 0.92, "nearest_neighbours": [{"element": "P", "count": 4, "mean_charge": -0.92, "in_the_perfect_crystal": -0.92}]}}}, "second_code": {"method": "Our DFT code repeated the stable states in r²SCAN as single points on VASP's structures and spins, with its own PAW files and its own energies of the elements. It then searched each for a lower electronic state, with the spin free and the atoms held. The structures, the band edges, any change in a larger supercell and any hydrogen-like estimate are taken from the first calculation, so those aren't checked.", "levels_above_valence_band": {"(0/−1)": {"VASP_eV": 0.95, "dft_eV": 0.94, "difference_as_percent_of_the_gap": -0.4}, "(−1/−2)": {"VASP_eV": 1.87, "dft_eV": 1.87, "difference_as_percent_of_the_gap": 0.0}}, "formation_energy_from_the_elements_in_mid_gap": {"VASP_eV": 1.44, "dft_eV": 1.42, "difference_as_percent": -1.7}, "search_by_charge": {"0": "It found no state more than 0.05 eV lower.", "−1": "It found no state more than 0.05 eV lower.", "−2": "It found no state more than 0.05 eV lower."}}}, "HSE06": {"method": {"name": "HSE06 supercell at one k-point, with the atoms relaxed from where r²SCAN left them after a search in PBEsol, and corrected for its size, with r²SCAN's changes of energy in a larger supercell of 128 atoms", "program": "Our DFT code, after the semilocal runs in VASP 6.6.1, with our own scripts for the search, the relaxations and the size correction", "known_error": "As it's run here, against 45 measured levels of 3d metals on a site (19 in Si or Ge), this method was 0.18 eV off on average, or 16% of the gap (101% at worst), where guessing mid-gap is 24% off. Any that it didn't find in the gap (7) count as at its edge. That missed our pass mark, since it often mistook the change from one guest to another. As it's run here, 30 levels of 3d metals were 0.18 eV from measured ones on average, or 21% of their mean depth. Any that it didn't find in the gap (5) count as at its edge. The tests of the method as it's run here weren't blind: the calculation, and our rules for which values count, were refined after results on those cases had been seen, though nothing was fitted to them."}, "values": {"host_band_gap_eV": 2.26, "stable_charges": [0, -1, -2], "transition_levels": [{"charges": "0/-1", "above_valence_band_eV": 0.68, "below_conduction_band_eV": 1.58}, {"charges": "-1/-2", "above_valence_band_eV": 2.25, "below_conduction_band_eV": 0.01}], "capture_of_a_carrier": {"charge_before": 0, "captures": "electron", "zero_phonon_line_eV": 1.58, "relaxation_energy_eV": 0.11, "mean_phonon_energy_meV": null, "huang_rhys_factor": null, "classical_barrier_to_nonradiative_capture_eV": null, "emission_peak_if_radiative_eV": 1.46, "emission_width_at_300_K_eV": 0.18}}}, "DD-RSH-CAM": {"method": {"name": "DD-RSH-CAM supercell at one k-point, with the atoms relaxed from where r²SCAN left them after a search in PBEsol, and corrected for its size, with r²SCAN's changes of energy in a larger supercell of 128 atoms", "program": "Our DFT code, after the semilocal runs in VASP 6.6.1, with our own scripts for the search, the relaxations and the size correction", "known_error": "As it's run here, against 42 measured levels of 3d metals on a site (19 in Si or Ge), this method was 0.23 eV off on average, or 19% of the gap (89% at worst), where guessing mid-gap is 24% off. Any that it didn't find in the gap (7) count as at its edge. That missed our pass mark, since it often mistook the change from one guest to another. It gave no value for 3 more. As it's run here, 27 levels of 3d metals were 0.44 eV from measured ones on average, or 51% of their mean depth. We count that as a miss. Any that it didn't find in the gap (7) count as at its edge. It gave no value for 3 more, which may be the harder ones. The tests of the method as it's run here weren't blind: the calculation, and our rules for which values count, were refined after results on those cases had been seen, though nothing was fitted to them."}, "values": {"host_band_gap_eV": 2.31, "stable_charges": [0, -1], "transition_levels": [{"charges": "0/-1", "above_valence_band_eV": 0.86, "below_conduction_band_eV": 1.45}], "capture_of_a_carrier": {"charge_before": 0, "captures": "electron", "zero_phonon_line_eV": 1.45, "relaxation_energy_eV": 0.13, "mean_phonon_energy_meV": 34, "huang_rhys_factor": 3.8, "classical_barrier_to_nonradiative_capture_eV": 3.29, "emission_peak_if_radiative_eV": 1.32, "emission_width_at_300_K_eV": 0.21}}}}, "formation_energy_from_the_elements_in_mid_gap": {"about": "The guest comes from its element at 0 K, and any atom that it replaces returns to its own, so no compound limits their chemical potentials. The Fermi level is in the middle of HSE06's gap, and each method has its own lowest charge there. The elements have r²SCAN's structures and magnetic orders in each method, but for weak moments and moves worth under 0.05 eV, and any change that r²SCAN found in a larger supercell is added in each. Unless it's noted otherwise, the r²SCAN and rev-vdW-DF2 values are VASP's, shifted by our DFT code's difference from it on single points in r²SCAN. The HSE06 value comes from the same code and supercells as its levels, with no dispersion forces. The rev-vdW-DF2 value comes from single points in VASP on r²SCAN's structures and spins, at each charge within 0.5 eV of the lowest in r²SCAN. HSE06's and rev-vdW-DF2's formation energies haven't been checked against measurements. HSE06's value rests on elemental Fe, and a hybrid is poorly suited to a magnetic metal.", "r²SCAN": {"program": "VASP, shifted towards our DFT code", "charge": -1, "energy_eV": 1.42}, "HSE06": {"program": "our DFT code", "charge": -1, "energy_eV": 0.86, "by_charge_with_fermi_level_at_valence_band_top_eV": {"0": 1.31, "−1": 1.99, "−2": 4.24}}, "rev-vdW-DF2": {"program": "VASP, shifted towards our DFT code", "charge": -1, "energy_eV": 1.52}, "agreement": {"on_the_sign": "they agree", "spread_eV": 0.66, "spread_as_percent_of_the_mean_size": 52}}, "explaining_quantities": {"about": "These are for the first supercell, and the charges that came out stable, except those whose energy is only an estimate. Each functional relaxes from the last one's structure, and stops once it's predicted to gain under 8 meV more (16 in r²SCAN, after its first step), so distances may be a few hundredths of an Å off its own minimum, or still the last one's. One k-point can split bonds that should be equal, by as much as 6% for a soft centre in a narrow gap, and so a splitting of that size doesn't show a real distortion. A guest's move off its site may be false too. Orbitals are Kohn–Sham ones at the supercell's one k-point, which misses the band edges, and count from that functional's own valence-band top with no correction for the cell's charge, so they aren't transition levels. The nearest atoms needn't all be bonded.", "host_band_edges_on_r²SCAN's_structure_with_the_mean_potentials_aligned": {"r²SCAN": {"valence_band_top_eV": 0.0, "conduction_band_bottom_eV": 1.85}, "HSE06": {"valence_band_top_eV": -0.25, "conduction_band_bottom_eV": 2.01}}, "host_static_permittivity_in_r²SCAN_principal_values": [11.4, 11.4, 11.4], "r²SCAN": {"moments_and_shares": "within VASP's atomic spheres", "nearest_atoms_of_the_replaced_atom_Å": {"P": [2.36, 2.36, 2.36, 2.36]}, "by_charge": {"0": {"nearest_atoms_Å": {"P": [2.33, 2.34, 2.34, 2.34]}, "guest_off_its_site_Å": 0.03, "largest_move_of_a_host_atom_Å": 0.05, "the_cell's_moment_μB": 5, "moment_on_the_guest_μB": 3.57, "highest_filled_orbital": {"eV": 0.07, "percent_on_the_guest": 10}, "lowest_empty_orbital": {"eV": 0.76, "percent_on_the_guest": 87}}, "-1": {"nearest_atoms_Å": {"P": [2.32, 2.32, 2.32, 2.32]}, "guest_off_its_site_Å": 0.03, "largest_move_of_a_host_atom_Å": 0.06, "the_cell's_moment_μB": 4, "moment_on_the_guest_μB": 3.19, "highest_filled_orbital": {"eV": 0.57, "percent_on_the_guest": 87}, "lowest_empty_orbital": {"eV": 1.34, "percent_on_the_guest": 85}}, "-2": {"nearest_atoms_Å": {"P": [2.25, 2.25, 2.26, 2.27]}, "guest_off_its_site_Å": 0.01, "largest_move_of_a_host_atom_Å": 0.1, "the_cell's_moment_μB": 3, "moment_on_the_guest_μB": 2.52, "highest_filled_orbital": {"eV": 1.14, "percent_on_the_guest": 84}, "lowest_empty_orbital": {"eV": 2.24, "percent_on_the_guest": 40}}}}, "HSE06": {"moments_and_shares": "Hirshfeld's and Voronoi's, in our DFT code", "nearest_atoms_of_the_replaced_atom_Å": {"P": [2.36, 2.36, 2.36, 2.36]}, "by_charge": {"0": {"nearest_atoms_Å": {"P": [2.35, 2.35, 2.35, 2.36]}, "guest_off_its_site_Å": 0.04, "largest_move_of_a_host_atom_Å": 0.04, "the_cell's_moment_μB": 5, "moment_on_the_guest_μB": 3.86, "highest_filled_orbital": {"eV": -0.08, "percent_on_the_guest": 3}, "lowest_empty_orbital": {"eV": 1.57, "percent_on_the_guest": 57}}, "-1": {"nearest_atoms_Å": {"P": [2.35, 2.35, 2.36, 2.36]}, "guest_off_its_site_Å": 0.03, "largest_move_of_a_host_atom_Å": 0.04, "the_cell's_moment_μB": 4, "moment_on_the_guest_μB": 3.47, "highest_filled_orbital": {"eV": 0.1, "percent_on_the_guest": 8}, "lowest_empty_orbital": {"eV": 2.5, "percent_on_the_guest": 44}}, "-2": {"nearest_atoms_Å": {"P": [2.28, 2.28, 2.29, 2.3]}, "guest_off_its_site_Å": 0.01, "largest_move_of_a_host_atom_Å": 0.07, "the_cell's_moment_μB": 3, "moment_on_the_guest_μB": 2.69, "highest_filled_orbital": {"eV": 0.89, "percent_on_the_guest": 72}, "lowest_empty_orbital": {"eV": 2.75, "percent_on_the_guest": 3}}}}, "DD-RSH-CAM": {"moments_and_shares": "Hirshfeld's and Voronoi's, in our DFT code", "nearest_atoms_of_the_replaced_atom_Å": {"P": [2.36, 2.36, 2.36, 2.36]}, "by_charge": {"0": {"nearest_atoms_Å": {"P": [2.38, 2.38, 2.38, 2.38]}, "guest_off_its_site_Å": 0.04, "largest_move_of_a_host_atom_Å": 0.04, "the_cell's_moment_μB": 5, "moment_on_the_guest_μB": 4.24, "highest_filled_orbital": {"eV": -0.11, "percent_on_the_guest": 2}, "lowest_empty_orbital": {"eV": 2.1, "percent_on_the_guest": 51}}, "-1": {"nearest_atoms_Å": {"P": [2.38, 2.38, 2.39, 2.39]}, "guest_off_its_site_Å": 0.03, "largest_move_of_a_host_atom_Å": 0.04, "the_cell's_moment_μB": 4, "moment_on_the_guest_μB": 3.71, "highest_filled_orbital": {"eV": 0.05, "percent_on_the_guest": 5}, "lowest_empty_orbital": {"eV": 2.76, "percent_on_the_guest": 4}}}}}, "structure": {"host": {"relaxed_in": "r²SCAN", "relaxed_by": "our DFT code", "cell": {"a": 5.452}, "sites": [["Ga", "4a", 0, 0, 0], ["P", "4c", 0.25, 0.25, 0.25]], "starting_structure": "a measured one from the Crystallography Open Database"}, "defect_in_r²SCAN": {"supercell_vectors_Å": [[-8.178, 0.0, 8.178], [0.0, 8.178, 8.178], [-8.178, 8.178, 0.0]], "the_16_nearest_atoms_from_the_guest_by_charge_Å": {"0": [["P", -1.33, 1.37, -1.33], ["P", 1.33, 1.38, 1.33], ["P", 1.36, -1.33, -1.37], ["P", -1.37, -1.33, 1.36], ["Ga", 2.73, -2.7, 0.0], ["Ga", 0.0, -2.7, 2.73], ["Ga", -0.01, -2.7, -2.74], ["Ga", -2.74, -2.7, -0.01], ["Ga", 2.72, 0.04, 2.72], ["Ga", -2.73, 0.04, -2.72], ["Ga", 2.72, 0.04, -2.73], ["Ga", -2.73, 0.04, 2.72], ["Ga", -0.01, 2.76, 2.72], ["Ga", 2.72, 2.76, -0.01], ["Ga", 0.0, 2.76, -2.73], ["Ga", -2.73, 2.76, 0.0]], "-1": [["P", 1.35, -1.32, -1.34], ["P", -1.37, -1.31, 1.33], ["P", 1.33, 1.36, 1.33], ["P", -1.34, 1.35, -1.33], ["Ga", -0.02, -2.68, 2.71], ["Ga", 0.01, -2.68, -2.72], ["Ga", 2.72, -2.69, -0.02], ["Ga", -2.73, -2.69, 0.01], ["Ga", 2.71, 0.06, 2.71], ["Ga", -2.72, 0.05, -2.72], ["Ga", 2.71, 0.01, -2.72], ["Ga", -2.73, 0.01, 2.71], ["Ga", 0.01, 2.74, 2.71], ["Ga", 2.7, 2.74, 0.02], ["Ga", -0.02, 2.74, -2.71], ["Ga", -2.71, 2.74, -0.03]], "-2": [["P", 1.3, -1.29, -1.31], ["P", -1.3, -1.29, 1.3], ["P", 1.3, 1.32, 1.3], ["P", -1.3, 1.32, -1.3], ["Ga", 2.69, -2.69, -0.05], ["Ga", -0.05, -2.69, 2.7], ["Ga", 0.04, -2.69, -2.7], ["Ga", -2.7, -2.69, 0.04], ["Ga", 2.69, 0.06, 2.69], ["Ga", -2.7, 0.06, -2.7], ["Ga", -2.7, -0.03, 2.7], ["Ga", 2.7, -0.03, -2.7], ["Ga", 0.03, 2.71, 2.7], ["Ga", 2.7, 2.71, 0.04], ["Ga", -2.7, 2.71, -0.04], ["Ga", -0.04, 2.71, -2.7]]}}}, "notes": {"on all the methods": ["Charges from +1 to −3 were calculated, in a supercell of 54 atoms whose images lie 11.6 Å apart. There, at one mean-value k-point, away from Γ, VASP relaxed 40 defect structures with PBEsol, and then, with r²SCAN, the best at each charge that the defect held. A relaxation stops, often at its first step in the second functional, once it is predicted to gain under 4 meV more in the first or 8 meV in the second (16 after its first step), and that gain is counted. One that runs out of steps may have up to 50 meV left. The size correction (after Kumagai and Oba) uses a static permittivity of 11.4. Of the structures in PBEsol, 16 began from random distortions, at charges of +1, 0, −1 and −2. Where PBEsol left other forms near the best there, the lowest few were relaxed in r²SCAN too. That stage found no clearly lower state that is counted.", "Only the nearest neighbours are listed, so longer bonds may be left out.", "Every value leaves out spin–orbit coupling, which in r²SCAN narrows the host's gap by 0.03 eV (1%).", "The host was relaxed with its symmetry kept. On a coarser k-mesh that both codes took, VASP's gap with the supercell's PAW files differs from our DFT code's in HSE06 by +0.000 eV (+0.0%), and in DD-RSH-CAM by +0.011 eV (+0.5%).", "DD-RSH-CAM's share of exact exchange comes from the electronic permittivity in r²SCAN, and wasn't made self-consistent. Fitted to the screening in the random-phase approximation on r²SCAN's bands, its inverse range is 1.25 Å⁻¹.", "The search can still miss a lower structure. In 91 settled defects of a random sample, twelve further random starting structures at each charge that they held lowered the least energy at some Fermi level by over 0.1 eV in 11, in r²SCAN's first supercell. The median of those falls was 0.4 eV (17% of the gap), and the largest 1.9 eV. Counting unstable charges too, 27 of 424 states fell by over 0.1 eV. This record's values include no such further random structures.", "To scale any error here, 0.1 eV is 4.4% of this crystal's gap in HSE06. The tests and other runs of ours that the methods' notes cite mostly used earlier builds of the programs."], "on r²SCAN": ["Aligned by the mean electrostatic potential, HSE06's valence-band top lies 0.25 eV below r²SCAN's, and its conduction-band bottom 0.16 eV above r²SCAN's, whose gap is 1.85 eV with the supercell's settings. Unless it is said below, a deep level stays put while those edges move, so its depth changes by that edge's shift.", "With r²SCAN, VASP also relaxed the states that are stable or nearly so in a larger supercell, of 128 atoms whose images lie 15.4 Å apart, and corrected them likewise. That changed their energies by +0.03 eV at +1, −0.01 eV at 0, 0.00 eV at −1 and −0.01 eV at −2. The results include those changes, while the structures and the relaxation that follows a capture are the first cell's. Any other charge takes the change of the nearest one that was repeated. Counting from the valence-band top, the first cell alone gave (0/−1) at 0.94 eV; (−1/−2) at 1.88 eV.", "No positive state was found to be stable in the gap (though the crossing (+1/0) lies only 0.05 eV inside the valence band).", "At a charge of −1, with four unpaired electrons and 91% of the atoms' spin on one Fe, it has 4 P at 2.32 Å, where Ga had 4 P at 2.36 Å. At a charge of −2, with three unpaired electrons and 93% of the atoms' spin on one Fe, it has 4 P at 2.26 Å, where Ga had 4 P at 2.36 Å. At a charge of 0, with five unpaired electrons and 84% of the atoms' spin on one Fe, it has 4 P at 2.34 Å, where Ga had 4 P at 2.36 Å.", "Of that relaxation, 0.04 eV is the correction for the cell's size, mostly for the ions' polarisation beyond it. The motion and its forces are only those within the cell. By the forces that set off that motion, the phonons' mean energy is 29 meV, and so the Huang–Rhys factor is 5.5. That makes the band 0.16 eV wide at half its height in the cold, and 0.23 eV at 300 K. The two states' parabolas cross 2.0 eV up, which is the classical barrier to capture without light. Any error in HSE06's gap passes into these energies. Stiff modes rule the phonons' mean energy, so the Huang–Rhys factor is a lower bound. This isn't the light of a transition within Fe's own d or f shells, which wasn't calculated. In our tests of an earlier version of this method in GaN, emission peaks were 0.15 to 0.9 eV too low, or 4 to 26% of its gap.", "Where Fe has a partly filled d or f shell, its levels are less sure, since r²SCAN misplaces such a shell.", "With the Fermi level less than 0.13 eV below the conduction-band bottom its energy is below zero, so it would form until it had pushed the Fermi level back.", "At a charge of +1, where it isn't stable, the last carriers may be the band's own, which only so small a cell holds near the defect. The size correction reaches 1.6 eV in the first supercell, so the energy at a charge of −3 is less sure.", "The chemical potentials rest on energies at 0 K in r²SCAN, by our DFT code, of the elements, the host and any competing phases, each relaxed within its symmetry and searched for lower magnetic states in small cells. Those phases were picked from lists of known and predicted crystals by earlier calculations and learned potentials' estimates, so one may have been missed. Unmeasured cells that seem to be only the host with a little of the guest weren't counted.", "The formation energy depends only on the difference between the two chemical potentials, and other pairs may give the same."], "on HSE06": ["Our DFT code then relaxed the perfect cell and nine of the defect's structures in HSE06, on the same lattice. The perfect cell's atoms hardly moved. The valence-band top is the perfect cell's highest level, moved by HSE06's step from its k-point to the true top, and the gap of 2.3 eV is HSE06's by our DFT code.", "At each structure's end our DFT code searched for a lower electronic state, with the net spin free. The atoms were held in that search, so it can miss a state that is lower only once they have moved. At a charge of +1 it found a state 0.42 eV lower, with a net moment of 4.0 μB, which isn't counted, since a carrier is in a band or a wide orbital there, which gains too much by exchange with itself in so small a cell.", "With r²SCAN, VASP also relaxed the states that are stable or nearly so in a larger supercell, of 128 atoms whose images lie 15.4 Å apart, and corrected them likewise. That changed their energies by +0.03 eV at +1, −0.01 eV at 0, 0.00 eV at −1 and −0.01 eV at −2. HSE06 wasn't run in that cell, and its energies at those charges are given the same changes. Any other charge takes the change of the nearest one that was repeated.", "As the Fermi level rises through the gap, the defect's charge goes from 0 to −1, then −2. (0/−1) lies 0.68 eV above the valence-band top and 1.58 eV below the conduction-band bottom. (−1/−2) lies 2.25 eV above the valence-band top and 0.01 eV below the conduction-band bottom. No positive state was found to be stable in the gap.", "Counting from the valence-band top, the study from r²SCAN's energies, in the same gap, has (0/−1) at 0.95 eV; (−1/−2) at 1.87 eV.", "At a charge of −1, with four unpaired electrons and 87% of the atoms' spin on one Fe, it has 4 P at 2.35 Å, where Ga had 4 P at 2.36 Å. At a charge of 0, with five unpaired electrons and 77% of the atoms' spin on one Fe, it has 4 P at 2.35 Å, where Ga had 4 P at 2.36 Å. At a charge of −2, with three unpaired electrons and 89% of the atoms' spin on one Fe, it has 4 P at 2.29 Å, where Ga had 4 P at 2.36 Å.", "In HSE06 some of the charge is in a band at a charge of −3, so that state is left out.", "The defect's own relaxation in HSE06 gained 0.08 eV at +1, 0.01 eV at 0, 0.04 eV at −1 and 0.04 eV at −2.", "At a charge of 0 the defect can capture an electron from the conduction-band bottom, which frees 1.58 eV. The atoms then move, by 0.9 amu^½ Å in mass-weighted distance, and give 0.11 eV to phonons, so the emission peaks at 1.46 eV. Of that relaxation, 0.04 eV is the correction for the cell's size, mostly for the ions' polarisation beyond it. The motion and its forces are only those within the cell. They relax too little within the cell for the phonons' energy to be told from noise, but by a classical estimate the band is 0.18 eV wide at half its height at 300 K. As it came, that energy is 33 meV, for a Huang–Rhys factor of 3.5, which is only for information. The two states' parabolas cross 4.7 eV up, which is the classical barrier to capture without light. Any error in HSE06's gap passes into these energies. This isn't the light of a transition within Fe's own d or f shells, which wasn't calculated. With so little relaxation the barrier can't be told from noise either. This hybrid's light, as it's calculated here, wasn't checked against measurement.", "Where Fe has a partly filled d or f shell, its levels are less sure, since its starting structures and spins come from semilocal functionals, and a hybrid too can misplace such a shell. That near the conduction-band bottom, and at so high a charge, (−1/−2) may not lie in the gap at all, given the error of the correction for the cell's size."], "on DD-RSH-CAM": ["Our DFT code then relaxed the perfect cell and nine of the defect's structures in DD-RSH-CAM, on the same lattice. The perfect cell's atoms hardly moved. The valence-band top is the perfect cell's highest level, moved by DD-RSH-CAM's step from its k-point to the true top, and the gap of 2.3 eV is DD-RSH-CAM's by our DFT code. DD-RSH-CAM's share of exact exchange falls from 100% at short range to 11% at long range, which is the inverse of the crystal's electronic permittivity, and is half way between at 0.4 Å.", "At each structure's end our DFT code searched for a lower electronic state, with the net spin free. The atoms were held in that search, so it can miss a state that is lower only once they have moved. At a charge of +1 it found a state 0.61 eV lower, with a net moment of 4.0 μB, which isn't counted, since a carrier is in a band or a wide orbital there, which gains too much by exchange with itself in so small a cell.", "With r²SCAN, VASP also relaxed the states that are stable or nearly so in a larger supercell, of 128 atoms whose images lie 15.4 Å apart, and corrected them likewise. That changed their energies by +0.03 eV at +1, −0.01 eV at 0, 0.00 eV at −1 and −0.01 eV at −2. DD-RSH-CAM wasn't run in that cell, and its energies at those charges are given the same changes. Any other charge takes the change of the nearest one that was repeated.", "As the Fermi level rises through the gap, the defect's charge goes from 0 to −1. (0/−1) lies 0.86 eV above the valence-band top and 1.45 eV below the conduction-band bottom. No positive state was found to be stable in the gap.", "Counting from the valence-band top, the study from r²SCAN's energies, in HSE06's gap of 2.3 eV, has (0/−1) at 0.95 eV; (−1/−2) at 1.87 eV.", "At a charge of −1, with four unpaired electrons and 93% of the atoms' spin on one Fe, it has 4 P at 2.39 Å, where Ga had 4 P at 2.36 Å. At a charge of 0, with five unpaired electrons and 85% of the atoms' spin on one Fe, it has 4 P at 2.38 Å, where Ga had 4 P at 2.36 Å.", "In DD-RSH-CAM some of the charge is in a band at a charge of −2 and −3, so those are left out.", "The defect's own relaxation in DD-RSH-CAM gained 0.32 eV at +1, 0.03 eV at 0 and 0.12 eV at −1.", "At a charge of 0 the defect can capture an electron from the conduction-band bottom, which frees 1.45 eV. The atoms then move, by 1.0 amu^½ Å in mass-weighted distance, and give 0.13 eV to phonons, so the emission peaks at 1.32 eV. Of that relaxation, 0.04 eV is the correction for the cell's size, mostly for the ions' polarisation beyond it. The motion and its forces are only those within the cell. By the forces that set off that motion, the phonons' mean energy is 34 meV, and so the Huang–Rhys factor is 3.8. That makes the band 0.16 eV wide at half its height in the cold, and 0.21 eV at 300 K. The two states' parabolas cross 3.3 eV up, which is the classical barrier to capture without light. Any error in DD-RSH-CAM's gap passes into these energies. Stiff modes rule the phonons' mean energy, so the Huang–Rhys factor is a lower bound. This isn't the light of a transition within Fe's own d or f shells, which wasn't calculated. This hybrid's light, as it's calculated here, wasn't checked against measurement.", "Where Fe has a partly filled d or f shell, its levels are less sure, since its starting structures and spins come from semilocal functionals, and a hybrid too can misplace such a shell."]}, "run_times": ["HSE06 single point, with a search for lower states, in our DFT code (54 atoms): 11 s on one H100.", "HSE06 relaxation, with a search for lower states, in our DFT code, 5 runs (54 atoms): 16 to 48 s each on one H100.", "HSE06 band edges of the host in our DFT code (2 atoms): 7 s on 16 vCPUs (AMD EPYC).", "HSE06 relaxation, with a search for lower states, in our DFT code, 5 runs (54 atoms): 18 to 39 s each on one H200.", "DD-RSH-CAM single point, with a search for lower states, in our DFT code (54 atoms): 19 s on one H200.", "DD-RSH-CAM relaxation, with a search for lower states, in our DFT code, 3 runs (54 atoms): 13 to 54 s each on one H100.", "DD-RSH-CAM band edges of the host in our DFT code (2 atoms): 9 s on 16 vCPUs (AMD EPYC).", "DD-RSH-CAM relaxation, with a search for lower states, in our DFT code, 7 runs (54 atoms): 44 to 130 s each on one H200.", "HSE06 single point, with a search for lower states, in our DFT code (54 atoms): 30 s on one H200.", "DD-RSH-CAM single point, with a search for lower states, in our DFT code (54 atoms): 63 s on one H100.", "HSE06 single point of a reference in our DFT code, 2 runs (1 to 4 atoms): 28 to 43 s each on 8 vCPUs (AMD EPYC).", "r²SCAN single point, with a search for lower states, in our DFT code, 4 runs (54 atoms): 47 to 133 s each on 8 vCPUs (AMD EPYC).", "r²SCAN single point of a reference in our DFT code, 2 runs (1 to 4 atoms): 4 s each on 8 vCPUs (AMD EPYC)."]}